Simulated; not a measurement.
{"formula": "LaNi6Si4", "space_group": "P-6m2", "property": "optical response and colour of a metal", "method": {"name": "r²SCAN", "program": "dft", "known_error": "In our tests on 21 metals, its reflectance near 633 nm missed the measured one by 4 percentage points in the median, but by 19 to 28 in copper, TiN and AuAl₂, and in an earlier test by 38 in VN."}, "notes": ["The spectrum is that of independent particles, without local fields or spin–orbit coupling. The free electrons' damping isn't calculated, but taken as 0.1 eV. The transitions between bands are smeared by 0.1 eV, and their lifetimes, which would smooth peaks and dips, are left out.", "A reflectance is a flat surface's at normal incidence, and the colour is that of its mirror reflection in daylight. They and ε are means over polarisations. The film is free-standing and has that mean ε, and the sunlight is AM1.5G. The sphere is far smaller than the wavelength, and a value for a range is a mean over photon energy.", "r²SCAN misplaces the f levels of La, so the transitions from or to them are unreliable.", "The lowest plasmon is taken as the first energy at which ε₁ rises through zero with an ε₂ under 2, or under 5 if that zero is sharp. The strongest peak of energy loss can lie far higher. Over 8 eV ε₁ often grazes zero, so the plasmon can be many eV wide, and another zero could have counted. Its energy hasn't been tested against measurement."], "structure": {"cell": {"a": 6.617, "c": 3.769}, "sites": [["La", "1a", 0, 0, 0], ["Ni", "3j", 0.5354, 0.4646, 0], ["Ni", "3k", 0.207, 0.793, 0.5], ["Si", "1c", "1/3", "2/3", 0], ["Si", "3k", 0.7979, 0.2021, 0.5]], "relaxed_in": "r²SCAN", "starting_structure": "a calculated one from the Alexandria database"}, "values": {"unscreened_plasma_energy_of_free_electrons_eV": 3.58, "least_unscreened_plasma_energy_over_polarisations_eV": 3.1, "polarisation_of_plasmon_and_onset": "along c", "lowest_plasmon_eV": 16.19, "interband_onset_eV": null, "reflectance_percent": {"450 nm": 41, "550 nm": 49, "633 nm": 53, "650 nm": 52}, "permittivity_at_633_nm": {"ε1": 0.58, "ε2": 19}, "interband_ε2": {"0.5 eV": 74, "0.75 eV": 48, "1 eV": 23, "1.25 eV": 19, "1.5 eV": 17, "2 eV": 18, "3 eV": 13, "5 eV": 10}, "colour_CIELAB": {"L*": 75, "a*": 1, "b*": 8, "C*": 8}, "sunlight_absorbed_by_an_opaque_piece_percent": 45, "daylight_through_a_10_nm_film_percent": 29, "width_of_hyperbolic_range_eV": 0.0, "absorption_of_a_small_sphere_in_water_um2_per_um3": {"400 to 700 nm": 16, "700 to 1350 nm": 7.0}, "mean_interband_ε2_from_800_to_2500_nm": 33}, "ground_state": {"method": "r²SCAN", "program": "dft", "energy_above_hull_meV_per_atom": 49, "magnetic_order": "none"}, "notes_on_the_results": {"notes": ["The free electrons' plasma energy is 3.58 eV (3.1 across c and 4.4 along c). The plasmon is given for light polarised along c, where the crystal conducts best. That polarisation's ε₁ first rises through zero at 1.56 eV, but with an ε₂ of 15 that is too damped to count as a plasmon. The lowest zero that is sharp, or has little loss, is the plasmon at 16.19 eV.", "For light polarised along c, the ε₂ of the transitions between bands is already over 1 at 0.3 eV, the lowest energy that is looked at, so no onset is given. A clear window, in which it stays under 1 just above the plasmon, is looked for only where the plasmon lies under 5 eV.", "The absorption of a small sphere of it in water has no strong, clear peak between 0.5 and 5 eV, but rises to 43 μm² per μm³ by 5 eV. The sphere's plasmon needs ε₁ near −3.5 and a small ε₂.", "From 4.71 eV to 5.83 eV, ε₁ is negative for one polarisation and positive for another, and that is the widest of several such stretches. But to count as hyperbolic it has to be larger in size than ε₂ in both, and no such range is 0.05 eV wide. Within that stretch it comes nearest at 5.42 eV, where ε is 1.6 + 9.4i across c and −1.9 + 11i along c."]}, "run_times": {"this_property": ["r²SCAN single point with independent-particle optics (11 atoms, 588 k-points, 88 empty bands, k·p interpolation between the k-points): 46 min on 4 vCPUs (AMD EPYC)."]}}